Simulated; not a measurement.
{"formula": "Ta4V2Si5", "space_group": "Ibam", "property": "electric field gradients and quadrupole couplings", "method": {"name": "r²SCAN", "program": "dft", "known_error": "In our tests on 74 crystals, 83 quadrupole couplings of various elements lay typically 10% from the measured ones, and within 25% four times in five, though small ones can be far off."}, "notes": ["The gradients are for atoms at rest. Vzz is the tensor's principal value of largest size. A coupling is the size of eQVzz/h, for the isotope's tabulated quadrupole moment Q (Stone, IAEA, INDC(NDS)-0833, 2021). A site's number counts its element's sites in the structure's order.", "Spin–orbit coupling is left out, which can move the gradients at and beside Ta. In our tests it moved some heavy elements' by next to nothing, and Bi's in Bi₂Se₃ by over half."], "caution": "Some of these results are doubtful; see the notes after them.", "values": {"sites": {"Ta1": {"Vzz_1e21_V_per_m2": -12.2, "asymmetry": 0.25, "isotope": "181Ta", "quadrupole_coupling_size_MHz": 937, "highest_NQR_line_MHz": 200}, "Ta2": {"Vzz_1e21_V_per_m2": -14.8, "asymmetry": 0.12, "isotope": "181Ta", "quadrupole_coupling_size_MHz": 1134, "highest_NQR_line_MHz": 243}, "V": {"Vzz_1e21_V_per_m2": 4.66, "asymmetry": 0.99, "isotope": "51V", "quadrupole_coupling_size_MHz": 5.86, "highest_NQR_line_MHz": 1.12}, "Si1": {"Vzz_1e21_V_per_m2": -4.46, "asymmetry": 0.44}, "Si2": {"Vzz_1e21_V_per_m2": -4.41, "asymmetry": 0.45}, "Si3": {"Vzz_1e21_V_per_m2": -4.0, "asymmetry": 0.98}}}, "structure": {"cell": {"a": 7.825, "b": 16.351, "c": 4.96}, "sites": [["Ta", "8j", 0.1123, 0.1436, 0], ["Ta", "8j", 0.246, 0.4355, 0], ["V", "8g", 0, 0.3088, 0.25], ["Si", "4a", 0, 0, 0.25], ["Si", "8j", 0.0836, 0.5671, 0], ["Si", "8j", 0.2059, 0.7823, 0]], "relaxed_in": "r²SCAN", "starting_structure": "a calculated one from the Alexandria database"}, "ground_state": {"method": "r²SCAN", "program": "dft", "energy_above_hull_meV_per_atom": 12, "magnetic_order": "none"}, "notes_on_the_results": {"notes": ["By Löwdin's projections, V's d orbitals hold 4.09 electrons, and dxy + dx²−y² − (dxz + dyz)/2 − dz² is +0.15, with z along the axis of Vzz. These counts move charge from anions to cations, so they compare only between sites with like neighbours, and to about 0.03 electron. A positive imbalance makes Vzz more positive, but uneven p orbitals, which aren't counted, often outweigh it.", "At Ta1, Ta2, Si1, Si2 and Si3, a coarser mesh of k-points may change the gradient by up to a quarter, or by 0.04 × 10²¹ V/m² where it is small.", "Where the asymmetry is near 1, Vzz's sign and axis say little."]}, "run_times": {"this_property": ["r²SCAN single point with electric field gradients, 2 runs (22 atoms): 16 s (320 k-points) and 19 s (648 k-points) on 16 vCPUs (AMD EPYC).", "r²SCAN single point (22 atoms, 320 k-points): 24 s on 16 vCPUs (AMD EPYC).", "Together these used 16 vCPU-minutes."]}}